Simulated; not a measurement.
{"film": "amorphous In–Zn oxide (In:Zn = 2:1)", "defect": "one added H", "method": "Plane-wave PAW DFT in VASP 6.6.1, with the potentials In_d, Ga_d_GW, Zn, O and H, at 450 eV, in a periodic amorphous cell of about 72 metal atoms, made self-consistent at the one k-point (¼, ¼, ¼). Each run begins with a rough one in PBEsol, which in a charged cell gives a BRMIX warning, as it starts from neutral atoms. Every run is a single point at a structure that r²SCAN relaxed in our DFT code, in a cell that a learned potential had quenched. A defect's structure is a minimum from a search about one site. It needn't be the lowest there, nor its charge the stable one. The cell has one defect for about 100 O, and a uniform background cancels any charge. Its O are matched to the perfect film's by the least movement, which also names any vacant site, and a distance from the defect is from the nearest of that site and its H. r²SCAN and LAK are meta-GGAs, and HSE06 is a screened hybrid. A quadrupole coupling, as NMR sees it, is C_Q = eQV_zz/h, where V_zz is the largest principal value in size of the electric field gradient at the nucleus, with the atoms at rest and no spin. η is that tensor's asymmetry, from 0 to 1, and near 1 the sign of C_Q means little. Q is 2.85783 for ²H, −25.58 for ¹⁷O, 772 for ¹¹⁵In, 107 for ⁷¹Ga and 122 for ⁶⁷Zn, in mb (Pyykkö, Mol. Phys. 116, 1328, 2018), the last good to 8%. The cores are frozen, so their polarisation is left out. The atoms described are any H, any hydroxyl's O, the nearest metal to any H on metal and, where electrons are trapped, the nearby metal or pair of metals whose spheres gain most s electrons in r²SCAN. Beside an H, those must also match the metals that hold the electrons in our DFT code. If that leaves no O or no metal, the most changed one is added, which is that within 4 Å whose 1s level the defect moves most, up or down. In, Ga and Zn count as bonded to O within 2.65, 2.35 and 2.5 Å, and to H within 2.45, 2.2 and 2.25, and H to O within 1.3.", "film's_making": "The film is modelled by 8 cubic, periodic and stoichiometric cells of 168 atoms, with no surface and no hydrogen of their own. A learned potential cooled each from a melt, at 30 K/ps from 1,900 to 700 K, at no pressure. Most compositions were cooled more slowly, but those like this one then tend to crystallise. r²SCAN relaxed the cells to zero pressure, though a cube keeps a shear stress of about 1 GPa, and aged them: it put a vacancy (neutral, and +2) or a proton at each O, or a hydride beside each metal atom, relaxed, undid that and relaxed again, and kept any form that was over 0.04 eV lower with no O–O or metal–metal bond. A wider search can still find lower ones. A sputtered or ALD film isn't made so, and its structure may differ.", "known_errors": "Against PySCF's r²SCAN with all electrons in 11 small molecules, the gradients at In, Ga and Zn were on average 10 to 12% too small with the usual potentials, and 2 to 4% with semicore ones, which free the next s and p shells. With either they were about 4% too small at O, and 3% too large at H. In four cells of amorphous InGaZnO₄, semicore potentials raised In's by 10%, Ga's by 9% and Zn's by 4%. No value here is corrected for that. In five defects' cells with the usual potentials, a cutoff of 600 eV or four k-points moved an element's in r²SCAN by under 1% on average. No larger cell was tried, and no second code has repeated a film.", "lab_check": "Against seven measured couplings of Zn, Ga and O in crystalline oxides and hydroxides, r²SCAN's median miss was 20%, which misses our bar of 15%, LAK's 20% and HSE06's 18%. r²SCAN's were 20 to 26% too small at three Ga, 43% at the one Zn, and up to 17% too large at three O. With semicore potentials, which we tried afterwards, its median miss was 18%. We found none at In or H, or in a film.", "series": "Quadrupole couplings: added H atoms in amorphous In–Zn oxide (In:Zn = 2:1)", "cell": {"name": "cell 6, site 154", "atoms_with_no_defect": "In48 Zn24 O96", "side_Å": 13.01, "film's_density_g/cm³": 6.48}, "charge": "−1", "hydrogen_is": "H on metal", "atoms_within_4_Å_of_the_defect_or_described_below,_by_their_numbers_in_this_cell,_xyz_in_Å": "H 168: 0.00 0.00 0.00; In 32: -0.88 1.57 -0.06; In 2: 1.01 -1.00 -1.15; O 154: 1.91 -1.39 0.82; O 90: -2.25 0.21 1.27; O 81: -0.77 -2.22 -1.49; O 151: -1.75 0.88 -2.02; O 160: -0.13 2.07 1.92; O 165: 2.69 0.77 -1.09; O 122: 0.77 0.07 -2.96; O 146: 0.29 2.90 -1.16; In 24: -2.61 -0.98 -1.48; In 6: 2.06 -0.67 2.72; In 33: -2.23 -1.83 2.07; O 92: -0.52 -2.92 1.96; In 30: 1.72 2.05 -2.55; In 46: -0.44 -3.73 0.02; O 163: -3.04 -2.23 0.10; O 144: -2.44 2.83 0.59; In 28: -1.80 1.34 3.13; O 108: 2.58 -2.29 -1.73; Zn 67: -0.78 1.13 -3.64", "about_this_form": ["This form came from a search for H on metal, which usually isn't the lowest at this charge: in r²SCAN a hydroxyl beside a metal–metal bond is often lower.", "The film doesn't go back once this defect is undone, so its changes include a lasting rearrangement."], "nuclei": [{"nucleus": "²H of atom 168", "is": "an H on metal", "neighbours_(and_how_many_O_each_metal_has)": "In at 1.81 Å (5 O), In at 1.82 Å (5 O); nearest O at 2.50 and 2.59 Å", "C_Q_MHz": {"r²SCAN": 0.08, "LAK": 0.083, "HSE06": 0.082}, "η": {"r²SCAN": 0.18, "LAK": 0.17, "HSE06": 0.18}}, {"nucleus": "¹⁷O of atom 154", "is": "the most changed O within 4 Å", "neighbours_(and_how_many_O_each_metal_has)": "In at 2.04 Å (4 O), In at 2.11 Å (6 O), In at 2.20 Å (5 O)", "from_the_defect_Å": 2.5, "in_the_perfect_film": "In at 2.04 Å (5 O), In at 2.10 Å (4 O), In at 2.15 Å (6 O)", "moved_from_there_Å": 1.92, "in_the_perfect_film_in_r²SCAN": {"C_Q_MHz": 6.01, "η": 0.63}, "C_Q_MHz": {"r²SCAN": 5.62, "LAK": 5.18, "HSE06": 5.91}, "η": {"r²SCAN": 0.74, "LAK": 0.76, "HSE06": 0.73}}, {"nucleus": "¹¹⁵In of atom 32", "is": "the nearest metal to an H on metal", "neighbours": "O at 2.08, 2.11, 2.17, 2.25 and 2.35 Å; H at 1.81 Å; nearest metal Zn at 3.03 Å", "from_the_defect_Å": 1.81, "in_the_perfect_film": "O at 2.10, 2.15, 2.16, 2.17, 2.24 and 2.28 Å; nearest metal Zn at 3.03 Å", "moved_from_there_Å": 0.16, "in_the_perfect_film_in_r²SCAN": {"C_Q_MHz": 88, "η": 0.84}, "C_Q_MHz": {"r²SCAN": 161, "LAK": 161, "HSE06": 168}, "η": {"r²SCAN": 0.91, "LAK": 0.94, "HSE06": 0.88}}], "other_atoms_within_4_Å": {"columns": "the atom (and its neighbours), its distance from the defect in Å, C_Q in MHz in the perfect film in r²SCAN, the same here in r²SCAN, LAK and HSE06, and η here in r²SCAN", "rows": ["In 2 (5 O and 1 H, was 5 O) 1.82 -138 192 192 199 0.68", "O 90 (In4) 2.59 -1.11 -1.36 -1.33 -1.43 0.24", "O 81 (In4) 2.78 2.75 3.03 2.79 3.23 0.82", "O 151 (In2Zn2) 2.81 3.80 3.77 3.66 3.85 0.70", "O 160 (In3Zn) 2.82 -2.14 -2.19 -1.98 -2.38 0.85", "O 165 (In3Zn) 3.00 3.64 3.61 3.31 3.79 0.44", "O 122 (In3Zn) 3.06 3.61 3.51 3.34 3.64 0.57", "O 146 (In3Zn) 3.14 1.95 -1.70 -1.62 1.81 1.00", "In 24 (5 O) 3.16 -198 -213 -211 -226 0.65", "In 6 (4 O) 3.47 172 237 233 251 0.62", "In 33 (5 O) 3.55 118 106 104 113 0.60", "O 92 (In3) 3.55 5.12 5.93 5.48 6.23 0.42", "In 30 (6 O) 3.70 -111 -103 -101 -108 0.41", "In 46 (5 O) 3.76 -136 -118 -118 -123 0.47", "O 163 (In3) 3.77 3.16 3.36 3.04 3.61 0.42", "O 144 (In3Zn) 3.78 2.45 2.08 1.87 2.24 0.93", "In 28 (6 O) 3.86 -130 -125 -123 -132 0.27", "O 108 (In3Zn) 3.86 2.03 1.97 1.85 2.10 0.88", "Zn 67 (4 O) 3.89 -22.0 -24.0 -24.4 -25.5 0.14"]}, "run_times": ["r²SCAN ground state, with core levels and field gradients, in VASP, 2 runs (168 to 169 atoms): 589 to 641 s each on 16 vCPUs (AMD EPYC, Intel Xeon).", "LAK ground state, with core levels and field gradients, in VASP (169 atoms): 1,015 s on 16 vCPUs (AMD EPYC).", "HSE06 ground state, with core levels and field gradients, in VASP (169 atoms): 2,648 s on 16 vCPUs (AMD EPYC)."]}